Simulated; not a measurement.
{"subject": "Segregation of As in place of Si to the coincidence interface of Pnma NiSi(010) with two sheets of graphene", "series": ["Guests in place of Si at the coincidence interface of Pnma NiSi(010) with two sheets of graphene, in which the guest changes", "As in place of Si at the interfaces of NiSi (MnP type), in which the other material or the faces that meet changes"], "method": "Plane-wave PAW r²SCAN+rVV10, at a cutoff of 480 eV, with no spin–orbit coupling, zero-point energy or entropy. The periodic cell has 214 sites and one guest for every 1.13 nm² of the interface, 7.5 Å from its images. Its size is fixed, and its second interface, whose atoms are held, is 15.1 Å away across the NiSi. The learned potential PET-MAD proposed forms at the interface from 100 starts. r²SCAN+rVV10 relaxed 7 of those forms, mostly the likeliest to be lowest. The perfect crystal, in a cell of 96 sites, was searched likewise. Throughout, the perfect crystal included, the guest replaces one Si atom. It may prefer another sort of site, which isn't compared here. A guest beside a vacancy wasn't tried, and a large one may lie lower there. Nor was it tried on the sites of the C or inside that, where it may lie lower. Relaxations ran to 0.015 eV/Å, looser than the program's default, on 3 k-points with a Gaussian smearing of 0.25 eV. Each energy is a single point on 24 k-points, at a smearing of 0.15 eV, with a search for lower electronic states, extrapolated to no smearing. In those the program solves a few k-points and interpolates to the rest, which isn't its default, and the search's trials take a coarser mesh. The other cells' meshes are about as dense. The other methods are such single points on r²SCAN+rVV10's lowest structures, scaled to their own volume of NiSi: rev-vdW-DF2 (390 eV, lengths × 1.009) and RPBE+D4 (390 eV, lengths × 0.9953). Neighbours are an element's atoms up to 1.25 times as far as its nearest. A segregation energy is a form's energy less that of the guest's lowest form in the perfect crystal, so a negative one means that the interface binds it. Whether the guest would dissolve or precipitate isn't tested.", "known_errors": "In our tests on 6 cases at interfaces, twice the area moved the lowest segregation energy by 0.04 eV on average (8% of the mean size, and at most 0.11 eV), and the change in the work of separation by 0.07 eV on average (8% of the mean size, and at most 0.18 eV). Harder searches on other potentials found a form over 0.05 eV lower, in the bulk or at the interface, in none of 20 random cases, and on the faces in 4 of 20. None of those tests had a compound wire or SiO2. ", "lab_check": "Too few measurements could be compared to pass or fail our segregation energies at interfaces. Against the only one, a loosely measured enthalpy at Al's interface with Al₂O₃, r²SCAN bound the guest too weakly, by 57% of the measured size.", "clean_interface": {"method": "r²SCAN+rVV10", "surface_cells_of_wire_and_partner": [4, 21], "angle_between_their_shortest_lattice_vectors_deg": 12.6, "wire_strain_percent": 0, "partner_principal_strains_percent": [2.4, 1.0], "wire_thickness_A": 15.1, "partner_thickness_A": 6.9, "wire_atoms_in_a_full_layer": 16, "wire_atoms_added_at_the_interface": 2, "wires_outer_layers": [{"atoms": 18, "spacing_from_the_partners_first_layer_A": 3.51}], "pairs_across_the_interface": {"Ni-C": {"shortest_A": 3.1}, "Si-C": {"shortest_A": 3.19}}, "work_of_separation_J_m2": 0.41, "parted_face": "The faces keep the interface's own arrangement or number of atoms, so they aren't both perfect.", "work_of_adhesion_against_a_perfect_face_J_m2": 0.42, "work_of_parting_one_layer_within_the_wire_J_m2": 3.27, "found_by": "learned potentials' searches over translations and the number of the wire's formula units, with the lowest forms relaxed in r²SCAN+rVV10. The orientation and termination were chosen, and the interface was kept sharp."}, "in_the_perfect_crystal": [{"form": "in place of Si", "r²SCAN+rVV10": {"site_without_the_guest": {"neighbours": "6 Ni at a mean 2.33 Å and 4 Si at a mean 2.90 Å", "Voronoi_volume_A3": 12.3}, "guest_to_neighbours_A": {"Ni": [2.29, 2.34, 2.34, 2.39, 2.41, 2.41], "Si": [2.71, 2.71, 3.15, 3.2, 3.33, 3.34, 3.34, 3.34, 3.35, 3.35]}, "guest_Voronoi_volume_A3": 12.8, "largest_move_of_the_host_A": 0.05, "guest_Bader_charge_e": -0.15}}], "at_the_interface": [{"form": "in place of Si, 1.8 Å from the plane", "such_places_per_nm2": 0.88, "r²SCAN+rVV10": {"site_without_the_guest": {"neighbours": "4 Ni at a mean 2.29 Å and 1 Si at a mean 2.59 Å", "Voronoi_volume_A3": 18.7}, "guest_off_that_site_A": 0.31, "guest_to_neighbours_A": {"Ni": [2.33, 2.34, 2.49, 2.53], "Si": [2.79, 3.3, 3.41, 3.44]}, "guest_Voronoi_volume_A3": 19.9, "largest_move_of_the_host_A": 0.09, "guest_Bader_charge_e": -0.15, "segregation_energy_eV": -1.32}}, {"form": "in place of Si, 1.8 Å from the plane (the roomiest site)", "such_places_per_nm2": 0.88, "r²SCAN+rVV10": {"site_without_the_guest": {"neighbours": "4 Ni at a mean 2.30 Å and 1 Si at a mean 2.54 Å", "Voronoi_volume_A3": 18.9}, "guest_to_neighbours_A": {"Ni": [2.29, 2.41, 2.43, 2.56], "Si": [2.67, 3.33]}, "guest_Voronoi_volume_A3": 20.1, "largest_move_of_the_host_A": 0.1, "guest_Bader_charge_e": -0.19, "segregation_energy_eV": -1.29}}, {"form": "in place of Si, 1.8 Å from the plane", "such_places_per_nm2": 0.88, "r²SCAN+rVV10": {"site_without_the_guest": {"neighbours": "4 Ni at a mean 2.33 Å and 2 Si at a mean 2.53 Å", "Voronoi_volume_A3": 17.3}, "guest_to_neighbours_A": {"Ni": [2.33, 2.34, 2.49, 2.56], "Si": [2.6, 2.84]}, "guest_Voronoi_volume_A3": 18.8, "largest_move_of_the_host_A": 0.14, "guest_Bader_charge_e": -0.23, "segregation_energy_eV": -1.02}}, {"form": "in place of Si, 1.6 Å from the plane", "such_places_per_nm2": 0.88, "r²SCAN+rVV10": {"site_without_the_guest": {"neighbours": "4 Ni at a mean 2.46 Å and 3 Si at a mean 2.59 Å", "Voronoi_volume_A3": 17.1}, "guest_to_neighbours_A": {"Ni": [2.45, 2.47, 2.52, 2.95], "Si": [2.49, 2.59, 3.03], "C": [3.24, 3.26, 3.63, 3.65, 3.7, 3.76, 3.99, 3.99]}, "guest_Voronoi_volume_A3": 18.8, "largest_move_of_the_host_A": 0.19, "guest_Bader_charge_e": -0.31, "segregation_energy_eV": -0.97}}, {"form": "in place of Si, 1.4 Å from the plane", "such_places_per_nm2": 0.88, "r²SCAN+rVV10": {"site_without_the_guest": {"neighbours": "3 Ni at a mean 2.36 Å, 4 Si at a mean 2.60 Å and 7 C at a mean 3.63 Å", "Voronoi_volume_A3": 16.3}, "guest_to_neighbours_A": {"Ni": [2.42, 2.43, 2.49], "Si": [2.51, 2.58, 2.73], "C": [3.02, 3.29, 3.33, 3.37]}, "guest_Voronoi_volume_A3": 17.7, "largest_move_of_the_host_A": 0.14, "guest_Bader_charge_e": -0.34, "segregation_energy_eV": -0.97}}, {"form": "in place of Si, 1.8 Å from the plane", "such_places_per_nm2": 0.88, "r²SCAN+rVV10": {"site_without_the_guest": {"neighbours": "5 Ni at a mean 2.32 Å and 4 Si at a mean 3.02 Å", "Voronoi_volume_A3": 16.8}, "guest_off_that_site_A": 0.37, "guest_to_neighbours_A": {"Ni": [2.28, 2.38, 2.39, 2.5, 2.62], "Si": [2.96, 3.23, 3.34, 3.35, 3.58, 3.64]}, "guest_Voronoi_volume_A3": 18.3, "largest_move_of_the_host_A": 0.25, "guest_Bader_charge_e": -0.19, "segregation_energy_eV": -0.9}}, {"form": "in place of Si, 3.5 Å from the plane (the tightest site)", "such_places_per_nm2": 0.88, "r²SCAN+rVV10": {"site_without_the_guest": {"neighbours": "7 Ni at a mean 2.32 Å and 5 Si at a mean 3.02 Å", "Voronoi_volume_A3": 11.5}, "guest_to_neighbours_A": {"Ni": [2.3, 2.3, 2.35, 2.35, 2.39, 2.39, 2.43], "Si": [2.69, 3.03, 3.14, 3.2, 3.23, 3.32]}, "guest_Voronoi_volume_A3": 12.1, "largest_move_of_the_host_A": 0.11, "guest_Bader_charge_e": -0.11, "segregation_energy_eV": 0.1}}], "lowest_form": {"segregation_energy_eV": {"r²SCAN+rVV10": -1.32, "rev-vdW-DF2": -1.22, "RPBE+D4": -1.36}, "agreement": "The methods agree on the sign. In r²SCAN+rVV10, rev-vdW-DF2 and RPBE+D4 the interface binds the guest. They span 0.14 eV, or 10% of the largest."}, "cohesion": {"method": "The cell is parted between its two materials by 13 Å of vacuum, with a dipole correction, and relaxed. The change in the work of separation is the guest's energy on the faces less that in its lowest form at the interface (Rice and Wang's measure), so a positive one strengthens it and a negative one embrittles it. This is ideal brittle parting, with no plasticity, and it matters only as far as the guest gathers there. r²SCAN+rVV10 relaxed 5 of the potential's forms on the faces. The two materials stay joined at the cell's second interface.", "lab_check": "This sort missed its lab check, of the sign of a guest's effect on adhesion. With the guest in the lowest form that counted on either face, r²SCAN (in some cases r²SCAN+rVV10) had the right sign in 12 of 13 cases where it lowers a measured adhesion, and in 6 of 11 where it raises one (3 of 11 before we found values on oxides' faces unsound, and stopped counting them). With the guest kept on the wire's face those were 9 of 13 and 9 of 11. Most of the measurements are loose, and a bare face can be far more reactive than a real one.", "with_the_guest_on_the_face_of_the_wire": {"form": "in place of Si, in the outermost plane of the face of NiSi", "r²SCAN+rVV10": {"site_without_the_guest": {"neighbours": "4 Ni at a mean 2.29 Å and 2 Si at a mean 2.92 Å"}, "guest_off_that_site_A": 0.36, "guest_to_neighbours_A": {"Ni": [2.33, 2.34, 2.52, 2.56], "Si": [2.82, 3.3, 3.43, 3.46, 3.51]}, "largest_move_of_the_host_A": 0.09, "guest_Bader_charge_e": -0.16, "change_in_work_function_eV": 0.0, "segregation_energy_eV": -1.32}, "change_in_work_of_separation_eV_per_guest": {"r²SCAN+rVV10": 0.0, "rev-vdW-DF2": 0.0, "RPBE+D4": 0.08}, "at_this_coverage": {"r²SCAN+rVV10": {"J_m2": 0.0, "percent_of_the_clean_work": 0.0}}, "agreement": "In RPBE+D4 it raises the work of this parting, which may not be the easiest. In r²SCAN+rVV10 and rev-vdW-DF2 the value is within 0.05 eV of zero. They span 0.08 eV, or 100% of the largest."}, "with_the_guest_on_the_face_of_the_other_material": "No form there counted, so there's no value, though that parting may be the easier one."}, "structure": {"about": "The lowest form at the interface, relaxed in r²SCAN+rVV10, in Å, from the guest outwards. The interface is normal to z.", "cell": [[5.098, 5.557, 0.0], [-10.196, 11.113, 0.0], [0.399, -1.539, 21.963]], "atoms": "As 0.00 0.00 0.00; Ni -0.80 -2.13 -0.50; Ni 1.70 -1.55 -0.39; Ni -1.00 1.29 -1.88; Ni 1.58 0.61 -1.88; Si -1.85 -0.82 -1.91; Si 2.52 2.12 -0.32; C 0.63 -0.44 3.24; Ni 3.32 0.14 0.13; Si -2.65 2.11 -0.34; C -0.74 -0.88 3.23; Si 0.67 2.78 -1.91; Si 0.75 -2.78 -1.98; C 0.96 0.97 3.23; Si -0.02 0.06 -3.56; Ni -0.89 3.45 -0.44; C -1.79 0.09 3.22; C -0.10 1.94 3.23; Ni -3.47 -1.41 -0.46; C -1.47 1.50 3.23; C 1.69 -1.41 3.23; Si 3.28 -0.90 -1.96; Ni -3.57 0.70 -1.86; C -1.07 -2.29 3.22; C 2.33 1.42 3.22; Ni 1.66 -1.46 -3.64; Ni -0.91 -2.15 -3.57; Si 2.55 -3.59 -0.27; C 1.36 -2.82 3.24; C -3.17 -0.35 3.22; C 3.06 -0.97 3.23; C -0.01 -3.26 3.23; C 0.23 3.35 3.22; C 3.39 0.44 3.21; Si 2.54 1.85 -3.55; Ni -0.93 -4.27 -1.93; Si -2.59 1.86 -3.57; C -2.52 2.47 3.24; Ni 4.35 -2.15 -0.40; C -2.44 -2.73 3.22; Ni -0.91 3.37 -3.63; C -3.49 -1.76 3.21; Ni -3.46 -1.48 -3.56; C -4.22 0.62 3.23; Si -1.87 4.68 -2.02; C -3.90 2.03 3.24; C -0.82 4.32 3.24; Ni -3.37 4.29 -0.34; Ni -0.99 1.28 -5.27; C -2.20 3.88 3.25; Ni 1.56 0.62 -5.28; C 2.42 -3.79 3.26; Ni 1.56 -4.91 -2.09; Si -0.14 5.57 -0.28; C 4.12 -1.94 3.26; Si -1.85 -0.91 -5.24; Si 0.37 -5.63 -0.22; Si -4.49 2.91 -1.87; C -0.34 -4.67 3.23; Si 2.53 -3.66 -3.69; Ni 4.19 -2.17 -3.66; Si 0.68 -2.74 -5.27; Si 0.71 2.80 -5.25; C 3.79 -3.35 3.27; Si 5.05 0.03 -3.62; Si 3.23 -0.89 -5.30; Ni 4.07 -4.35 -1.95; Ni 2.62 -5.78 0.05; Ni -3.53 0.59 -5.27; Ni -3.48 4.04 -3.65; C 2.09 -5.20 3.28; C 0.72 -5.64 3.27; C 5.49 -1.49 3.28; Ni -6.13 1.31 -2.04; C -0.50 5.73 3.25; C 0.59 -0.39 6.59; C -0.46 0.58 6.59; C -4.95 3.00 3.26; Si -0.02 5.59 -3.62; C -3.25 4.85 3.27; Si 5.77 -2.83 -2.05; Ni 4.10 1.30 -5.29; C 0.27 -1.80 6.59; C -1.83 0.14 6.59; C 1.97 0.05 6.59; C -0.13 1.99 6.59; Si -0.05 0.02 -6.93; Si -2.37 6.60 -0.08; C -1.10 -2.24 6.59; C -2.16 -1.27 6.58; Si 6.71 -2.29 0.13; Ni -6.31 3.26 -0.45; C 2.29 1.46 6.59; C 1.24 2.43 6.59; C -4.62 4.41 3.27; C 4.84 -4.32 3.28; Si -1.86 4.64 -5.29; C 1.32 -2.77 6.60; C -2.89 1.11 6.59; Ni 1.64 -1.49 -6.95; C 3.02 -0.92 6.60; Ni -0.91 -2.17 -6.94; C -1.19 2.96 6.59; Ni -3.62 6.12 -2.03; Si -4.41 2.77 -5.30; Ni 1.54 -4.95 -5.34; C 2.70 -2.33 6.61; C -2.56 2.52 6.60; Si -5.30 5.34 -0.32; Si 3.08 -6.57 -2.07; C -6.32 2.56 3.28; Si 2.51 1.88 -6.95; C -1.55 6.71 3.27; Si -2.58 1.86 -6.94; C -2.93 6.26 3.28; C 3.14 -6.17 3.29; C -1.43 -3.65 6.59; C -3.53 -1.71 6.59; C 6.54 -2.47 3.29; Ni -0.90 3.37 -6.94; Ni -6.03 3.34 -3.68; C -4.26 0.67 6.59; C 1.00 -4.18 6.61; C 4.40 -0.48 6.62; C -0.86 4.38 6.60; Ni 4.09 -4.29 -5.34; C 4.52 -5.73 3.29; C 6.22 -3.88 3.29; C -4.59 -0.74 6.59; C -0.38 -4.62 6.61; Ni 1.60 -7.08 -3.72; Ni 1.66 4.06 -6.93; Si 2.49 -3.67 -6.97; C 3.75 -3.30 6.63; C -3.61 3.49 6.61; Si 5.77 -2.80 -5.34; Ni 4.18 -2.17 -6.97; Si -5.18 5.54 -3.66; Si 5.04 0.01 -6.96; C -5.31 1.64 6.61; C 2.05 -5.15 6.63; Si -2.63 7.40 -3.66; Ni -1.00 6.82 -5.31; C 5.45 -1.45 6.63; C -1.91 5.35 6.62; C 2.82 -7.58 3.30; Ni -0.99 1.28 -8.59; Ni 1.55 0.60 -8.59; Ni -3.45 4.04 -6.96; C 3.43 -4.71 6.63; C -4.99 3.05 6.61; C 5.13 -2.86 6.63; Si -1.85 -0.91 -8.62; Ni -3.56 6.13 -5.33; C -3.29 4.90 6.62; Si -0.03 5.55 -6.95; Si 3.22 -6.48 -5.33; Si 0.68 -2.76 -8.63; Si 0.69 2.80 -8.62; Si 3.23 -0.90 -8.64; Ni -3.54 0.58 -8.60; C 1.73 -6.56 6.63; C -1.59 6.76 6.62; Ni 4.10 1.29 -8.60; Ni -6.01 3.36 -6.97; Ni 6.73 -1.51 -6.98; C 4.48 -5.68 6.63; C 6.18 -3.83 6.63; Si -1.85 4.63 -8.63; Ni 1.55 -4.96 -8.60; Si -4.40 2.77 -8.63; Ni -0.61 -0.26 10.13; Si 1.12 1.18 10.06; C 5.85 -5.24 6.63; Si -5.15 5.53 -6.98; Si -0.03 0.02 -10.29; Ni 1.93 -0.94 10.14; C 2.78 -7.53 6.63; Si -1.43 -2.38 10.05; Ni 4.10 -4.28 -8.61; Si -2.60 7.42 -6.97; Ni 1.63 -1.51 -10.29; Ni -0.91 -2.17 -10.29; C 4.15 -7.09 6.62; C 7.55 -3.39 6.63; Si -1.44 3.16 10.06; Ni -3.16 -0.95 10.13; Si 2.52 1.86 -10.29; Si 5.78 -2.78 -8.64; Si -2.57 1.85 -10.29; Ni -0.91 3.38 -10.28; Si -3.98 1.16 10.06; Si 3.65 -2.38 10.06; Ni -0.99 6.82 -8.60; Si 1.11 -4.38 10.06; Ni 4.48 -0.27 10.13; Ni -3.54 6.14 -8.61; Ni 1.65 4.04 -10.28; Si 2.51 -3.70 -10.29; Si 3.23 -6.47 -8.64; Ni 4.18 -2.17 -10.29; Ni -0.61 5.28 10.14; Si 5.07 0.02 -10.29; Ni -3.46 4.03 -10.28; Ni -3.17 4.61 10.13; Si -0.02 5.56 -10.29; Ni 1.92 -6.50 10.14; Ni 6.73 -1.52 -10.28; Ni -6.01 3.38 -10.29; Ni 4.47 -5.82 10.14; Si 6.20 -4.39 10.07; Si -5.12 5.56 -10.30; Si -2.57 7.41 -10.29; Si 3.65 -7.94 10.07"}, "run_times": ["r²SCAN+rVV10 stresses of the perfect crystal, for its lattice, in the DFT code (8 atoms): 113 s on 16 vCPUs (AMD EPYC).", "relaxations with the learned potential PET-MAD, which propose the guest's sites, 3 runs (96 to 214 atoms): 68 to 679 s each on 16 vCPUs (AMD EPYC).", "r²SCAN+rVV10 relaxation, 11 runs (96 to 214 atoms): 98 to 1,250 s each on 8 vCPUs (AMD EPYC, AMD EPYC 9755, Intel Xeon).", "r²SCAN+rVV10 single point, with a search for lower electronic states, in the DFT code, 2 runs (96 atoms): 345 to 674 s each on 8 vCPUs (AMD EPYC).", "rev-vdW-DF2 stresses of the perfect crystal, for its lattice, in the DFT code (8 atoms): 86 s on 16 vCPUs (AMD EPYC).", "rev-vdW-DF2 single point, with a search for lower electronic states, in the DFT code, 2 runs (96 atoms): 263 to 314 s each on 8 vCPUs (AMD EPYC).", "RPBE+D4 stresses of the perfect crystal, for its lattice, in the DFT code (8 atoms): 76 s on 16 vCPUs (AMD EPYC).", "RPBE+D4 single point, with a search for lower electronic states, in the DFT code, 2 runs (96 atoms): 195 to 318 s each on 8 vCPUs (AMD EPYC).", "r²SCAN+rVV10 single point, with a search for lower electronic states, in the DFT code, 8 runs (214 atoms): 887 to 2,476 s each on 16 vCPUs (AMD EPYC, Intel Xeon).", "rev-vdW-DF2 single point, with a search for lower electronic states, in the DFT code, 2 runs (214 atoms): 24 to 39 s each on one H100.", "rev-vdW-DF2 single point, with a search for lower electronic states, in the DFT code, 2 runs (214 atoms): 20 to 29 s each on one H200.", "RPBE+D4 single point, with a search for lower electronic states, in the DFT code, 2 runs (214 atoms): 30 to 44 s each on one H100.", "RPBE+D4 single point, with a search for lower electronic states, in the DFT code, 2 runs (214 atoms): 21 to 37 s each on one H200.", "r²SCAN+rVV10 relaxation (214 atoms): 27 s on one H200.", "r²SCAN+rVV10 relaxation, 6 runs (214 atoms): 21 to 42 s each on one H100.", "r²SCAN+rVV10 single point, with a search for lower electronic states, in the DFT code (214 atoms): 59 s on one H200.", "r²SCAN+rVV10 single point, with a search for lower electronic states, in the DFT code, 2 runs (214 atoms): 72 to 75 s each on one H100."]}